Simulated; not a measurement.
{"material": "amorphous SiO₂/largely crystalline HfO₂ with an oxide layer of 75% Ga and 25% Tl", "family": "dipole layers between amorphous silica and largely crystalline hafnia", "design": {"dopant": "Tl", "codopant": "Ga", "share": 75}, "added_cations_1e14_per_cm2": {"Ga": 5.44, "Tl": 1.81}, "method": "Learned potentials made this structure. NEP89 quenched the two films, and PET-MAD relaxed them, and then, with every mass set to 25 u, melted the middle of the stack at 5000 K, held it at 3200 K for 4.5 ps, cooled it to 1400 K in 9 ps and then to 100 K, and relaxed it. r²SCAN at 500 eV (PAW, Γ point, dipole correction) then relaxed it for up to 12 steps, towards 0.12 eV/Å. Atoms tagged 0 stayed where the potentials put them, and those tagged 2 moved as one body. The undoped stacks' and crystalline oxides' values were calculated beforehand in the DFT code, with the same PAW files. A threshold shift is the vacuum step of a blank, which is the same stack with a layer of HfO₂, less this stack's.", "check_against_measurements": "This method missed its check: for six elements, differences between mean shifts were 0.32 V off, where 0.25 was allowed and predicting no change gives 0.44. That supports a large change's direction, and not its size. The other quantities are unchecked. No measured shift was compared for Ga. No measured shift was compared for Tl.", "limits": "There is no silicon channel, gate metal or fixed charge, and the layer was put at the interface by hand. The potentials have no explicit long-range electrostatics. PET-MAD's energies favour large dipoles more than r²SCAN's do, so it probably exaggerates differences between layers. The slab's free faces can set its gap. The melt's height is fixed by an assumed volume for each oxide, which the added thickness mostly repeats.", "note": "This is one small glass. Its step scatters from glass to glass by 0.6 to 1.2 V, depending on the layer, so only the mean of many is a prediction. A state's shares are as the DFT code divides it among the atoms, and another division would give other shares.", "zero_of_the_shifts": "The blank only adds HfO₂ to HfO₂, which should shift nothing, yet its vacuum step lies 0.26 ± 0.05 V from that of the stack with no layer, for an unknown cause. So the zero of these shifts is unsure by about that much, and those from the blank were mostly more negative than the measured ones.", "threshold_shift_of_all_cells_V": {"mean": -0.435, "standard_error": 0.077, "cells": 125, "mean_from_the_stack_with_no_layer": -0.174}, "r2SCAN": {"vacuum_step_hafnia_less_silica_eV": -0.266, "slab_gap_eV": 3.958, "highest_filled_state_shares": {"O": 0.94, "Si": 0.01, "Hf": 0.04, "Ga": 0.0, "Tl": 0.0}, "lowest_empty_state_shares": {"O": 0.44, "Si": 0.01, "Hf": 0.13, "Ga": 0.24, "Tl": 0.19}, "threshold_shift_V": -0.188, "largest_force_left_eV_per_angstrom": 0.048, "dopants": {"Ga": {"effective_coordination_number": 3.9, "oxygen_bond_angstrom": 1.845, "share_of_its_oxygens_on_Si": 0.48, "share_of_its_oxygens_on_Hf": 0.7}, "Tl": {"effective_coordination_number": 5.32, "oxygen_bond_angstrom": 2.891, "share_of_its_oxygens_on_Si": 0.75, "share_of_its_oxygens_on_Hf": 0.75}}, "Si_O_Si_bridges": 38, "oxygens_on_one_Si": 20, "O_O_bonds": 0}, "structure_from_the_learned_potentials": {"cell_angstrom": [10.5, 10.5, 29.0], "elements": "O O Si Si Si O O O Si O O Si O O Si O Si O Si Si O O O O O Si O Si O O O O Si O Si Si O O Si O O O O Si O O O O O O Si O O Si O O O O O O Si O Si O Si Si O O O Si Si O O O O O O O Hf O O Hf O Hf O Hf Hf O Hf O Hf Hf O O Hf O O O Hf O O O O O O Hf O O Hf O O Hf O O Hf O Hf O Hf O Hf Hf Hf O Hf O Hf O O O Hf O O O O O O O O O Hf O O Hf O O O Ga O O Tl O Tl O Ga O Ga Ga O Ga O Ga", "tags": "111000111001100110111010000111100000001000100111101011110011111010111000221111211121221112211211222122211221112111112111122122111212121122111112111111111111111111", "positions_angstrom": [[6.548, 7.719, 15.394], [10.465, 1.1, 9.7], [3.522, 6.165, 11.585], [5.177, 0.056, 6.923], [10.236, 8.836, 7.308], [8.065, 0.122, 8.622], [3.794, 2.303, 12.552], [1.972, 10.058, 10.349], [9.663, 6.864, 13.116], [1.141, 4.42, 7.702], [4.697, 5.555, 5.742], [3.77, 2.447, 10.974], [7.119, 10.17, 13.476], [2.021, 5.082, 5.337], [1.091, 3.98, 6.136], [2.679, 7.479, 11.133], [6.833, 0.679, 17.761], [6.965, 6.523, 6.885], [9.346, 10.376, 9.63], [4.705, 4.705, 9.486], [0.99, 6.33, 9.372], [5.476, 10.496, 8.486], [8.677, 6.602, 9.369], [4.266, 1.364, 6.523], [8.49, 2.088, 6.893], [3.159, 6.142, 5.868], [2.283, 10.496, 5.552], [5.224, 0.029, 10.089], [4.944, 3.446, 10.465], [2.093, 2.39, 10.459], [4.705, 6.018, 10.423], [9.384, 10.019, 6.512], [2.674, 8.983, 6.066], [4.204, 9.258, 6.643], [2.622, 1.268, 6.536], [8.585, 3.684, 6.549], [8.774, 4.814, 7.729], [2.877, 6.382, 7.455], [1.594, 0.958, 9.615], [6.706, 0.15, 6.316], [2.934, 7.616, 5.184], [1.292, 8.655, 6.897], [4.254, 6.297, 13.018], [8.154, 0.487, 7.044], [1.854, 2.555, 5.957], [10.113, 6.806, 11.571], [3.141, 4.471, 9.137], [7.72, 1.846, 16.984], [4.068, 1.137, 10.133], [9.471, 7.399, 7.116], [7.692, 0.308, 12.081], [7.084, 4.106, 5.958], [8.418, 7.822, 13.334], [1.562, 0.662, 15.797], [4.469, 9.281, 10.833], [8.034, 5.093, 16.314], [10.009, 3.853, 5.703], [5.543, 4.683, 8.106], [7.185, 0.815, 19.325], [10.074, 4.458, 10.432], [10.038, 6.056, 10.133], [9.206, 5.419, 13.723], [2.896, 9.076, 11.282], [2.164, 1.002, 8.095], [9.242, 4.751, 15.205], [2.068, 5.464, 8.518], [2.778, 1.347, 16.53], [6.446, 0.502, 11.027], [8.457, 1.664, 12.556], [8.352, 6.4, 7.748], [6.032, 5.204, 6.632], [10.206, 9.215, 8.889], [9.406, 3.329, 22.172], [1.9, 10.19, 21.553], [10.184, 1.816, 20.333], [9.866, 10.174, 13.934], [1.536, 9.521, 15.684], [4.97, 5.35, 16.421], [3.342, 8.59, 22.001], [9.112, 3.172, 14.954], [4.943, 3.671, 18.825], [3.753, 5.662, 14.826], [9.984, 8.674, 23.816], [5.837, 3.594, 20.718], [1.93, 1.595, 23.478], [3.111, 1.554, 21.815], [8.033, 8.962, 14.858], [4.982, 5.676, 20.641], [8.994, 8.803, 18.253], [4.159, 3.372, 21.967], [8.717, 1.411, 21.967], [0.75, 0.134, 19.858], [0.218, 8.706, 19.526], [6.841, 4.746, 22.712], [5.987, 0.11, 20.862], [2.449, 3.563, 18.12], [9.796, 7.024, 21.93], [7.243, 7.737, 23.743], [5.968, 6.61, 22.791], [1.933, 6.632, 17.934], [9.911, 10.165, 21.676], [1.535, 3.546, 21.678], [2.011, 8.642, 23.631], [6.853, 2.097, 21.567], [4.581, 7.186, 18.306], [0.657, 6.916, 23.391], [1.754, 6.806, 21.693], [2.164, 1.78, 19.933], [6.138, 7.526, 19.751], [2.406, 5.152, 20.002], [1.923, 5.021, 23.701], [3.638, 1.812, 18.328], [9.497, 8.312, 16.221], [0.736, 2.982, 12.827], [8.771, 5.098, 18.498], [10.226, 5.145, 20.103], [8.75, 5.234, 21.932], [9.904, 0.158, 18.252], [0.97, 3.463, 19.633], [2.602, 10.308, 18.59], [1.01, 6.876, 19.713], [3.054, 5.166, 21.992], [0.542, 3.378, 23.372], [9.87, 6.811, 18.232], [8.413, 8.533, 22.338], [9.926, 1.413, 23.66], [0.761, 7.123, 16.276], [7.676, 4.454, 20.045], [7.464, 9.783, 17.097], [7.41, 10.327, 22.336], [3.768, 5.26, 18.478], [9.947, 5.204, 23.712], [7.236, 6.597, 18.242], [5.427, 8.382, 21.554], [7.424, 6.828, 21.334], [2.85, 8.068, 20.136], [3.972, 6.757, 23.053], [4.338, 0.014, 22.239], [2.599, 7.037, 15.443], [5.299, 1.034, 17.366], [9.971, 1.731, 13.854], [7.846, 8.751, 19.916], [4.668, 1.564, 20.211], [0.718, 10.263, 23.266], [0.073, 5.326, 15.927], [0.088, 1.363, 16.002], [1.652, 1.113, 14.197], [3.663, 8.833, 18.684], [2.512, 4.876, 11.687], [5.33, 9.395, 19.281], [4.38, 9.432, 14.801], [9.932, 3.415, 18.14], [6.28, 2.688, 15.152], [2.848, 3.987, 14.797], [2.427, 2.705, 13.658], [8.786, 10.02, 11.102], [6.544, 6.338, 16.537], [0.978, 9.244, 13.863], [2.49, 9.406, 12.82], [9.484, 1.773, 17.411], [0.431, 7.448, 14.002], [1.028, 3.859, 11.256]]}, "structure_after_r2SCAN": {"cell_angstrom": [10.5, 10.5, 29.0], "elements": "O O Si Si Si O O O Si O O Si O O Si O Si O Si Si O O O O O Si O Si O O O O Si O Si Si O O Si O O O O Si O O O O O O Si O O Si O O O O O O Si O Si O Si Si O O O Si Si O O O O O O O Hf O O Hf O Hf O Hf Hf O Hf O Hf Hf O O Hf O O O Hf O O O O O O Hf O O Hf O O Hf O O Hf O Hf O Hf O Hf Hf Hf O Hf O Hf O O O Hf O O O O O O O O O Hf O O Hf O O O Ga O O Tl O Tl O Ga O Ga Ga O Ga O Ga", "tags": "111000111001100110111010000111100000001000100111101011110011111010111000221111211121221112211211222122211221112111112111122122111212121122111112111111111111111111", "positions_angstrom": [[6.618, 7.916, 15.335], [10.468, 1.142, 9.651], [3.572, 6.319, 11.516], [5.177, 0.056, 6.923], [10.236, 8.836, 7.308], [8.065, 0.122, 8.622], [3.831, 2.336, 12.529], [1.994, 10.176, 10.385], [9.708, 7.044, 13.058], [1.141, 4.42, 7.702], [4.697, 5.555, 5.742], [3.796, 2.524, 10.96], [7.178, 10.384, 13.464], [2.021, 5.082, 5.337], [1.091, 3.98, 6.136], [2.706, 7.613, 11.062], [6.983, 0.902, 17.632], [6.965, 6.523, 6.885], [9.365, 10.404, 9.615], [4.71, 4.768, 9.48], [0.992, 6.363, 9.335], [5.476, 10.496, 8.486], [8.663, 6.617, 9.359], [4.266, 1.364, 6.523], [8.49, 2.088, 6.893], [3.159, 6.142, 5.868], [2.283, 10.496, 5.552], [5.266, 0.137, 10.086], [4.965, 3.567, 10.521], [2.106, 2.465, 10.457], [4.705, 6.142, 10.312], [9.384, 10.019, 6.512], [2.674, 8.983, 6.066], [4.204, 9.258, 6.643], [2.622, 1.268, 6.536], [8.585, 3.684, 6.549], [8.774, 4.814, 7.729], [2.877, 6.382, 7.455], [1.6, 1.042, 9.615], [6.706, 0.15, 6.316], [2.934, 7.616, 5.184], [1.292, 8.655, 6.897], [4.364, 6.485, 12.906], [8.154, 0.487, 7.044], [1.854, 2.555, 5.957], [10.133, 6.954, 11.507], [3.151, 4.482, 9.132], [7.862, 2.068, 16.858], [4.127, 1.269, 10.052], [9.471, 7.399, 7.116], [7.753, 0.464, 12.047], [7.084, 4.106, 5.958], [8.485, 8.021, 13.293], [1.675, 0.827, 15.721], [4.51, 9.425, 10.87], [8.134, 5.279, 16.225], [10.009, 3.853, 5.703], [5.543, 4.683, 8.106], [7.342, 1.041, 19.192], [10.101, 4.537, 10.465], [10.046, 6.123, 10.123], [9.249, 5.6, 13.65], [2.938, 9.195, 11.288], [2.164, 1.002, 8.095], [9.325, 4.919, 15.118], [2.068, 5.464, 8.518], [2.922, 1.553, 16.365], [6.497, 0.648, 10.993], [8.572, 1.806, 12.461], [8.352, 6.4, 7.748], [6.032, 5.204, 6.632], [10.206, 9.215, 8.889], [9.568, 3.549, 22.038], [2.062, 10.409, 21.419], [10.355, 2.037, 20.202], [9.927, 10.342, 13.919], [1.614, 9.685, 15.656], [5.089, 5.521, 16.318], [3.504, 8.81, 21.867], [9.178, 3.342, 14.855], [5.124, 3.89, 18.705], [3.886, 5.85, 14.717], [10.146, 8.893, 23.682], [6.007, 3.814, 20.6], [2.092, 1.814, 23.344], [3.273, 1.773, 21.681], [8.113, 9.16, 14.829], [5.148, 5.907, 20.516], [9.157, 9.021, 18.146], [4.322, 3.591, 21.834], [8.879, 1.63, 21.833], [0.912, 0.349, 19.734], [0.384, 8.925, 19.39], [7.003, 4.965, 22.578], [6.145, 0.335, 20.734], [2.622, 3.771, 17.986], [9.958, 7.243, 21.796], [7.405, 7.956, 23.609], [6.13, 6.829, 22.657], [2.071, 6.805, 17.812], [10.073, 10.384, 21.542], [1.697, 3.765, 21.544], [2.173, 8.861, 23.498], [7.005, 2.305, 21.438], [4.733, 7.403, 18.162], [0.819, 7.136, 23.257], [1.916, 7.025, 21.559], [2.321, 2.002, 19.794], [6.277, 7.744, 19.63], [2.564, 5.367, 19.87], [2.085, 5.24, 23.567], [3.79, 2.016, 18.189], [9.599, 8.48, 16.127], [0.834, 3.17, 12.852], [8.922, 5.311, 18.388], [10.383, 5.366, 19.98], [8.912, 5.453, 21.798], [10.052, 0.382, 18.142], [1.131, 3.683, 19.508], [2.762, 10.531, 18.449], [1.171, 7.091, 19.592], [3.216, 5.386, 21.858], [0.704, 3.598, 23.238], [10.019, 7.025, 18.123], [8.575, 8.752, 22.204], [10.088, 1.632, 23.526], [0.866, 7.278, 16.181], [7.842, 4.655, 19.928], [7.619, 10.008, 16.969], [7.572, 10.546, 22.202], [3.932, 5.46, 18.353], [10.109, 5.423, 23.579], [7.37, 6.776, 18.148], [5.589, 8.601, 21.42], [7.583, 7.049, 21.199], [3.017, 8.293, 19.997], [4.134, 6.976, 22.919], [4.5, 0.233, 22.105], [2.687, 7.178, 15.313], [5.452, 1.246, 17.225], [10.055, 1.896, 13.8], [7.989, 8.972, 19.78], [4.816, 1.773, 20.074], [0.88, 10.482, 23.132], [0.168, 5.48, 15.826], [0.232, 1.592, 15.924], [1.722, 1.214, 14.099], [3.827, 9.054, 18.544], [2.573, 5.028, 11.654], [5.487, 9.62, 19.142], [4.514, 9.651, 14.718], [10.08, 3.635, 18.028], [6.372, 2.929, 15.048], [3.01, 4.168, 14.706], [2.524, 2.83, 13.671], [8.81, 10.095, 11.095], [6.647, 6.526, 16.461], [1.033, 9.404, 13.845], [2.563, 9.492, 12.83], [9.612, 1.999, 17.326], [0.495, 7.606, 13.925], [1.094, 4.004, 11.268]]}, "run_times": ["melt and quench of 2 cells with the learned potential PET-MAD, 64 runs (162 atoms): 3,101 to 7,456 s each on 4 vCPUs (AMD EPYC, Intel Xeon).", "r²SCAN relaxation, 126 runs (162 atoms): 112 to 1,014 s each on 16 vCPUs (AMD EPYC, Intel Xeon).", "HSE06 single point, 4 runs (162 atoms): 435 to 557 s each on 16 vCPUs (AMD EPYC)."]}